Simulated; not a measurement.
{"formula": "LuScNi4", "space_group": "F-43m", "property": "relaxed structure and formation energy", "method": {"name": "r²SCAN", "program": "dft", "known_error": "On alloys and other crystals with few anions or none in our tests, it missed measured formation enthalpies by 0.05 eV per atom and volumes by 1.5% on average. Its competing phases and elements may have used any of our builds. Put on one zero, their energies agreed within 0.13 meV per atom in nine of ten, but about one magnetic run in fifty ended in another state."}, "notes": ["A learned potential took the relaxation's first steps, and DFT finished it. No distortion of lower symmetry was looked for, except any that an order of spins or orbitals brings, so the crystal may be unstable against one.", "The hull is built from a list of measured and predicted phases of these elements, in the same method. Most of those were relaxed by a learned potential and then loosely by DFT, which in a few left the potential's cell as it was.", "In our tests the cohesive energies of 22 transition metals missed by 0.4 eV per atom on average, and a compound carries its elements' errors in proportion.", "The states at the Fermi level are averaged over about 0.1 eV.", "The formation energy is relative to hcp Lu (ferromagnetic in r²SCAN, unlike the real metal; the moments lower that metal by about 25 meV per Lu atom), hcp Sc (ferromagnetic in r²SCAN, unlike the real metal; the moments lower that metal by about 40 meV per Sc atom) and ferromagnetic fcc Ni.", "Our list of phases has no other structure of this formula, so none was compared."], "structure": {"cell": {"a": 6.926}, "sites": [["Lu", "4a", 0, 0, 0], ["Sc", "4c", 0.25, 0.25, 0.25], ["Ni", "16e", 0.6248, 0.6248, 0.6248]], "relaxed_in": "r²SCAN", "before_relaxation": {"source": "a calculated one from the Alexandria database", "space_group": "F-43m", "cell": {"a": 6.994}, "sites": [["Lu", "4a", 0, 0, 0], ["Sc", "4c", 0.25, 0.25, 0.25], ["Ni", "16e", 0.6249, 0.6249, 0.6249]]}}, "values": {"formation_energy_eV_per_atom": -0.474, "energy_above_hull_meV_per_atom": 1, "cohesive_energy_eV_per_atom": 4.97, "band_gap_eV": 0.0, "states_at_fermi_level_per_eV_per_atom": 0.59, "unenhanced_sommerfeld_coefficient_mJ_per_K2_per_mol_of_atoms": 1.39, "density_g_per_cm3": 9.09, "volume_Å3_per_atom": 13.85, "magnetic_order": "none", "dimensions_of_bonding": 3, "is_polar": false, "nearest_neighbours_Å": {"Ni–Ni": 2.45, "Lu–Ni": 2.87, "Sc–Ni": 2.87}, "neighbours": {"Lu": "12 Ni at 2.87 Å and 4 Sc at 3.00 Å", "Sc": "12 Ni at 2.87 Å and 4 Lu at 3.00 Å", "Ni": "6 Ni at 2.45 Å, 3 Sc at 2.87 Å and 3 Lu at 2.87 Å [icosahedron]"}, "lowest_mixture_of_other_formulas": [{"formula": "LuSc3Ni8", "space_group": "R3m", "share_of_atoms": 0.667, "formation_energy_eV_per_atom": -0.48, "structure_is_by_analogy": true}, {"formula": "LuNi2", "space_group": "Fd-3m", "share_of_atoms": 0.333, "formation_energy_eV_per_atom": -0.464, "structure_is_from": "the Materials Project"}], "energy_above_that_mixture_meV_per_atom": 1}, "notes_on_the_results": {"notes": ["The relaxed crystal is itself among the listed phases, one from Alexandria.", "No lower state came from starting with parallel spins. The first, coarse run had moments, which died in the relaxation."]}, "run_times": {"relaxation_and_ground_state": ["The learned potential PET-OMat, first guess at the structure, which DFT may not use (6 atoms): 8 s on 4 vCPUs (AMD EPYC).", "r²SCAN single point, 5 runs (6 atoms): from 6 s (7×7×7 k-mesh, light settings) to 21 s (5×5×5 k-mesh, spin-polarised) on 4 vCPUs (Intel Xeon), summing to 61 s.", "r²SCAN relaxation, 2 runs (6 atoms, 432 k-points, spin-polarised): 23 s (4 steps) and 28 s (5 steps) on 4 vCPUs (Intel Xeon).", "r²SCAN single point with band energies (6 atoms, 8×8×8 k-mesh, bands at 108 k-points): 23 s on 4 vCPUs (Intel Xeon).", "Together these used 9.5 vCPU-minutes."]}}